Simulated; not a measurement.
{"material": "amorphous Hf₈₀Y₁₁Mg₉ oxide", "family": "amorphous high-κ oxides", "design": {"base": "Hf", "second": "Y", "second_percent": 11, "third": "Mg", "third_percent": 9, "fourth": null, "fourth_percent": 0, "nitrogen": 0}, "nominal_atomic_percent": {"Hf": 28.02, "Mg": 3.15, "O": 64.97, "Y": 3.85}, "method": "One cell of this glass, which learned potentials quenched from the melt and DFT then relaxed. One cell's values scatter about the glass's. Springs kept the hot anions from pairing. So fast a quench leaves more disorder than a real glass has, and the composition may really crystallise or unmix. VASP then calculated the cells in r²SCAN+rVV10 at one k-point, without spin. A cell counts as relaxed if no force is over 0.15 eV/Å. A learned potential proposes how the ions follow a strain or a field, and directions in which it slides are pinned. That can leave one cell's modulus a fifth too high. The moduli are Voigt's averages, an upper bound. Neighbours are counted within 1.32 times the cation's usual distance to its three nearest anions, and their means are over the cations. The mean bond length averages each kind of bond's median. The formation energy is from the elements' crystals and molecules, whose runs had their own cutoff and k-meshes, with no correction. The electrons' responses are plain r²SCAN's. The spectrum is of independent electrons on a finer mesh, with the empty bands raised by HSE06's shift. Tauc's line is fitted where α is 30,000 to 200,000 per cm, and no gap is given where it ends well below the cells' lowest transitions. The index is at 633 nm, from ε∞ in a finite field, with that spectrum's dispersion.", "check_against_measurements": {"summary": "Against measurements on dense films and bulk glasses of oxides and oxynitrides, this method's mean error, and its root-mean-square error in a change, were: density 1% low and 5% (45 cases); Young's modulus 18% low and 21% (29 cases); index 1% high and 3% (34 cases); dielectric constant κ 3% low and 37% (76 cases); Tauc gap 13% low and 23% (31 cases, and 1 with no value). Over amorphous materials of all sorts, they were 1% high and 2% for 50 bond lengths, and 1% high and 13% for 53 coordination numbers. No formation energy or thermal conductivity was compared.", "properties": {"density": {"bar": "met", "least_change_taken_as_resolved": "12%"}, "Young's modulus": {"bar": "missed, with an error in a change of 21% (23% among films), against a bar of 11% and 64% for predicting no change", "least_change_taken_as_resolved": "26%"}, "refractive index": {"bar": "missed, with an error in a change of 4.1% among films, against a bar of 3.5% and 19% for predicting no change", "least_change_taken_as_resolved": "7%"}, "dielectric constant κ": {"bar": "missed, with an error in a change of 37% (45% among films), against a bar of 15% and 90% for predicting no change", "least_change_taken_as_resolved": "57%"}, "Tauc gap": {"bar": "missed, with an error in a change of 23%, against a bar of 9% and 39% for predicting no change", "least_change_taken_as_resolved": "26%"}, "mean bond length": {"bar": "missed, with an error in a change of 2.7% among films, against a bar of 2% and 22% for predicting no change", "least_change_taken_as_resolved": "4%"}, "mean coordination number": {"bar": "missed, with an error in a change of 13% (15% among films), against a bar of 10% and 69% for predicting no change", "least_change_taken_as_resolved": "17%"}}}, "atoms_in_the_cell": {"Hf": 28, "Mg": 3, "O": 65, "Y": 4}, "density_g_per_cm3": 8.596, "youngs_modulus_gpa": 128.041, "mean_coordination": 6.114, "mean_bond_length_angstrom": 2.111, "formation_energy_ev_per_atom": -3.706, "bulk_modulus_gpa": 125.977, "shear_modulus_gpa": 48.114, "failures": [], "structure_from_the_learned_potential": {"cubic_cell_side_angstrom": 10.795, "positions_angstrom": {"Hf": [[1.389, 6.459, 8.387], [4.757, 5.728, 10.362], [4.59, 9.69, 3.616], [7.85, 7.098, 8.821], [0.395, 9.218, 2.956], [6.546, 3.276, 1.093], [6.562, 7.299, 5.637], [1.57, 9.56, 6.133], [6.745, 1.129, 4.369], [3.516, 1.361, 6.25], [8.147, 4.108, 3.852], [8.145, 9.465, 2.044], [9.814, 3.837, 9.97], [3.446, 3.654, 3.105], [6.809, 0.099, 7.574], [0.28, 1.457, 4.35], [10.526, 1.376, 7.692], [5.271, 2.693, 9.035], [0.41, 4.373, 2.778], [2.056, 3.072, 9.811], [5.815, 6.264, 2.646], [4.163, 4.802, 6.216], [9.91, 6.506, 5.243], [7.707, 3.916, 7.081], [10.036, 9.252, 9.514], [7.968, 0.826, 10.313], [2.561, 0.959, 1.439], [2.554, 0.022, 9.101]], "Mg": [[5.276, 10.503, 0.117], [0.598, 4.36, 6.343], [9.066, 9.711, 5.367]], "O": [[10.352, 4.662, 0.979], [9.818, 2.883, 3.494], [2.35, 1.886, 7.96], [9.054, 8.461, 7.948], [4.921, 4.438, 1.692], [0.89, 4.675, 9.388], [1.788, 7.968, 2.299], [7.169, 2.161, 8.363], [4.135, 5.34, 4.162], [4.037, 1.842, 2.46], [2.931, 9.031, 4.598], [8.73, 5.503, 9.673], [3.993, 10.014, 1.732], [0.238, 2.071, 9.56], [8.953, 0.302, 8.482], [5.885, 7.042, 9.321], [2.063, 0.609, 5.205], [8.599, 8.05, 10.449], [4.934, 0.49, 4.946], [7.003, 10.68, 1.056], [0.857, 5.462, 4.638], [0.365, 8.284, 4.786], [7.081, 2.486, 2.904], [7.218, 2.94, 5.395], [6.666, 10.1, 3.489], [6.219, 8.976, 6.862], [5.932, 1.742, 10.714], [9.436, 10.372, 3.473], [10.686, 6.149, 7.069], [3.221, 10.184, 7.207], [6.637, 10.273, 9.4], [0.706, 7.829, 9.761], [4.779, 6.676, 6.454], [3.769, 4.079, 9.561], [6.225, 4.297, 10.116], [7.21, 7.626, 2.054], [9.412, 10.449, 0.292], [7.421, 4.959, 1.954], [7.448, 6.035, 7.081], [2.409, 4.968, 7.049], [5.557, 3.981, 7.392], [5.025, 1.129, 7.666], [2.141, 7.859, 7.12], [3.21, 6.742, 9.463], [3.841, 3.037, 5.178], [3.457, 1.431, 10.26], [5.266, 7.816, 3.956], [4.495, 6.951, 1.164], [9.424, 3.271, 7.984], [1.81, 2.786, 0.971], [10.6, 10.77, 5.923], [6.779, 5.634, 4.398], [3.947, 9.49, 9.729], [9.87, 8.258, 1.936], [0.738, 10.321, 8.242], [0.26, 2.49, 6.088], [8.428, 2.71, 0.211], [7.837, 0.361, 5.831], [1.712, 10.301, 0.112], [1.594, 2.879, 3.629], [9.093, 4.636, 5.63], [2.217, 5.154, 2.401], [1.152, 0.296, 2.755], [9.554, 5.652, 3.311], [8.432, 7.898, 5.099]], "Y": [[4.323, 8.229, 7.938], [8.969, 6.419, 1.146], [2.704, 8.253, 0.377], [2.478, 6.832, 4.007]]}}, "structure_relaxed_by_dft": {"cubic_cell_side_angstrom": 10.77, "positions_angstrom": {"Hf": [[1.381, 6.438, 8.364], [4.752, 5.71, 10.316], [4.58, 9.67, 3.603], [7.84, 7.121, 8.782], [0.407, 9.203, 2.955], [6.526, 3.257, 1.09], [6.533, 7.289, 5.606], [1.548, 9.54, 6.135], [6.714, 1.134, 4.36], [3.501, 1.34, 6.23], [8.119, 4.099, 3.84], [8.135, 9.442, 2.056], [9.782, 3.839, 9.951], [3.424, 3.637, 3.077], [6.805, 0.115, 7.566], [0.255, 1.447, 4.325], [10.527, 1.392, 7.675], [5.263, 2.685, 9.022], [0.408, 4.378, 2.789], [2.046, 3.059, 9.795], [5.79, 6.237, 2.631], [4.158, 4.775, 6.189], [9.874, 6.503, 5.23], [7.694, 3.92, 7.067], [10.031, 9.253, 9.496], [7.967, 0.824, 10.302], [2.582, 0.938, 1.432], [2.561, 0.006, 9.08]], "Mg": [[5.289, 10.438, 0.109], [0.576, 4.356, 6.329], [9.037, 9.695, 5.369]], "O": [[10.325, 4.65, 0.975], [9.78, 2.883, 3.481], [2.285, 1.863, 7.937], [9.066, 8.467, 7.905], [4.895, 4.417, 1.671], [0.888, 4.663, 9.369], [1.812, 7.963, 2.32], [7.158, 2.14, 8.346], [4.133, 5.31, 4.136], [4.06, 1.803, 2.487], [2.925, 9.034, 4.593], [8.693, 5.5, 9.626], [3.983, 9.982, 1.712], [0.225, 2.071, 9.579], [8.954, 0.308, 8.483], [5.873, 7.024, 9.278], [2.032, 0.607, 5.2], [8.59, 8.047, 10.417], [4.916, 0.465, 4.952], [6.992, 10.65, 1.059], [0.844, 5.462, 4.634], [0.363, 8.271, 4.791], [7.06, 2.481, 2.897], [7.192, 2.929, 5.392], [6.655, 10.073, 3.488], [6.213, 8.947, 6.85], [5.917, 1.72, 10.686], [9.437, 10.38, 3.48], [10.641, 6.141, 7.061], [3.222, 10.152, 7.185], [6.646, 10.223, 9.378], [0.711, 7.807, 9.744], [4.739, 6.664, 6.401], [3.757, 4.06, 9.51], [6.216, 4.278, 10.084], [7.188, 7.61, 2.047], [9.409, 10.425, 0.321], [7.395, 4.944, 1.944], [7.433, 6.045, 7.048], [2.399, 4.954, 7.016], [5.557, 3.986, 7.379], [4.996, 1.123, 7.667], [2.134, 7.829, 7.092], [3.201, 6.709, 9.426], [3.831, 3.014, 5.161], [3.448, 1.426, 10.225], [5.228, 7.791, 3.931], [4.493, 6.932, 1.144], [9.413, 3.258, 7.959], [1.881, 2.803, 1.002], [10.56, 10.754, 5.929], [6.75, 5.615, 4.387], [3.945, 9.448, 9.712], [9.85, 8.232, 1.955], [0.747, 10.281, 8.221], [0.238, 2.494, 6.054], [8.398, 2.712, 0.212], [7.814, 0.37, 5.82], [1.703, 10.271, 0.104], [1.582, 2.877, 3.63], [9.063, 4.626, 5.617], [2.205, 5.165, 2.403], [1.164, 0.307, 2.741], [9.514, 5.648, 3.306], [8.396, 7.897, 5.049]], "Y": [[4.315, 8.197, 7.914], [8.941, 6.408, 1.14], [2.691, 8.207, 0.378], [2.497, 6.833, 4.045]]}}, "run_times": ["melt and quench on the learned potential PET-MAD-S 1.6 (with VASP's single points, to correct its pressure), 6 runs (100 atoms): 5,069 to 8,633 s each on 4 vCPUs (AMD EPYC).", "r²SCAN+rVV10 relaxation in VASP, 6 runs (100 atoms): 378 to 617 s each on 16 vCPUs (AMD EPYC, Intel Xeon).", "r²SCAN response to a field in VASP, 4 runs (100 atoms): 1,768 to 2,447 s each on 16 vCPUs (AMD EPYC, Intel Xeon).", "r²SCAN+rVV10 force constants in VASP, 4 runs (100 atoms): 611 to 1,098 s each on 16 vCPUs (AMD EPYC).", "r²SCAN+rVV10 elastic constants in VASP, 6 runs (100 atoms): 867 to 2,503 s each on 16 vCPUs (AMD EPYC, Intel Xeon).", "HSE06 levels in VASP, 4 runs (100 atoms): 309 to 402 s each on 16 vCPUs (AMD EPYC, Intel Xeon).", "r²SCAN optical spectrum in VASP, 4 runs (100 atoms): 569 to 1,016 s each on 16 vCPUs (AMD EPYC, Intel Xeon)."]}